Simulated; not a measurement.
{"formula": "Ca4(CN2)N2", "space_group": "Pnma", "property": "point defect", "of": {"defect": "La on Ca's site", "site": ["Ca", "4c", 0.1403, 0.25, 0.7605]}, "method": {"name": "r²SCAN supercell at one k-point, searched from several starting structures in PBEsol, corrected for its size, and set against HSE06's band edges", "program": "VASP 6.6.1, with our DFT code for the band edges and the permittivity, and pydefect 0.10.1 for the correction"}, "notes": ["Where La has a partly filled d or f shell, its levels are less sure, since r²SCAN misplaces such a shell.", "This La has its usual valence at a charge of +1, so at −1 the last electrons may be trapped on the host's atoms beside it. Only the nearest neighbours are listed, so longer bonds may be left out. HSE06 often makes so wide a gap too narrow, by a few tenths of an eV or, in the widest, by over 2 eV, so levels may lie further from one edge or both than is given, and one just inside the true gap may be missed. The edges' error also passes into the formation energies of charged states, and of those with a shallow or localised carrier.", "The remaining notes are on the crystal's structure and ground state.", "The gap in r²SCAN is typically 20 to 30% too narrow, by our tests."], "caution": "Some of these results are doubtful; see the notes after them.", "structure": {"cell": {"a": 11.414, "b": 3.555, "c": 13.841}, "sites": [["Ca", "4c", 0.1133, 0.25, 0.1718], ["Ca", "4c", 0.1403, 0.25, 0.7605], ["Ca", "4c", 0.3764, 0.25, 0.8845], ["Ca", "4c", 0.3797, 0.25, 0.46], ["C", "4c", 0.3603, 0.25, 0.0873], ["N", "4c", 0.2332, 0.25, 0.3154], ["N", "4c", 0.2672, 0.25, 0.0423], ["N", "4c", 0.4543, 0.25, 0.1318], ["N", "4c", 0.5003, 0.25, 0.6167]], "relaxed_in": "r²SCAN", "starting_structure": "a calculated one from the Materials Project"}, "values": {"host_band_gap_eV": 2.79, "stable_charges": null, "transition_levels": [{"charges": "+1/0", "above_valence_band_eV": null, "below_conduction_band_eV": null}], "formation_energy_with_fermi_level_at_valence_band_top_eV": {"+1": -1.57, "0": null}, "formation_energy_with_fermi_level_in_mid_gap_eV": -0.18, "growth_for_these_energies": {"favours_the_defect": "most", "chemical_potentials_from_elements_at_0_K_eV": {"La": -1.33, "Ca": -0.51}, "in_equilibrium_with": ["solid CaCN₂ from the Materials Project", "solid Ca₂C₃ from our own calculations", "solid LaN from our own calculations"]}}, "ground_state": {"method": "r²SCAN", "program": "our DFT code", "energy_above_hull_meV_per_atom": 0, "magnetic_order": "none"}, "notes_on_the_results": {"notes": ["Charges from +1 to −1 were calculated, in a supercell of 108 atoms whose images lie 10.7 Å apart. There, at one mean-value k-point, away from Γ, VASP relaxed 13 defect structures with PBEsol, and then, with r²SCAN, the best at each charge that the defect held. A relaxation stops, often at its first step in the second functional, once it is predicted to gain under 4 meV more in the first or 8 meV in the second, and that gain is counted. One that runs out of steps may have up to 50 meV left. The size correction (after Kumagai and Oba) uses a static permittivity of 14.1 to 16.0 by axis. Of three sites it is on the one that is lowest at a charge of +1, by 0.19 and 0.24 eV in PBEsol. Its other charges were started only there, and on another site its levels may differ. Of the four sites that Ca has, only three were calculated.", "Aligned by the mean electrostatic potential, HSE06's valence-band top lies 0.48 eV below r²SCAN's, and its conduction-band bottom 0.16 eV above r²SCAN's, whose gap is 2.14 eV with the supercell's settings. Unless it is said below, a deep level stays put while those edges move, so its depth changes by that edge's shift.", "The level (+1/0) isn't settled: at a charge of 0, the search for a trapped electron found only one that has at most a quarter of its orbital on any one atom, and whose depth this method can't give. Such a carrier can still be a small polaron that one atom shares with its neighbours. By r²SCAN or r²SCAN+rVV10, with the self-interaction taken out, most that we examined had over two thirds of their orbital on seven atoms.", "At a charge of +1, it has 5 N at 2.31 to 2.87 Å, where Ca had 5 N at 2.33 to 2.74 Å. At a charge of −1, it has 3 N at 2.38 to 2.46 Å and 1 C at 2.70 Å, where Ca had 5 N at 2.33 to 2.74 Å (of which 2 N are now 2.96 Å away).", "These further numbers aren't settled. A state at a charge of 0 isn't counted, since a carrier might trap itself more deeply. If it is counted, then by r²SCAN's own states, at +1, 0 and −1, the metastable (+1/0) lies 0.28 eV below the conduction-band bottom. At a charge of 0 the search for a trapped electron found one that is bound by 0.68 eV, but only 22% of it lies on its leading atom. The distortion that traps the electron costs 1.32 eV, so that its light would peak at 0.79 eV.", "At a charge of −1, but for the move of the conduction-band bottom to HSE06's, electrons are bound hardly more deeply than in the perfect crystal, if at all, and may lie on the host. So that charge isn't counted. Whether a charge more negative than 0 is stable isn't known, since that turns on an energy that this method can't give.", "These numbers aren't settled, and are only for information. The charges that came out stable are +1 and −1. With the Fermi level at the valence-band top, the formation energy came out at 1.18 eV or less at a charge of 0 and 3.15 eV at −1. A bound isn't a run's energy, but that of the next charge with a weakly bound carrier added. Counted from the valence-band top, the runs put the level (+1/−1) at 2.36 eV.", "N₂ is taken as no richer than at 1000 K and 1 bar, and all else is at 0 K. With the Fermi level less than 1.57 eV above the valence-band top its energy is below zero, so it would form until it had pushed the Fermi level back."], "on_the_method": {"known_error": "Twenty donors' levels were 0.15 eV from measured ones on average, but the seven deeper than 0.1 eV were 0.4 off and the worst 1.4; formation energies were 0.5 eV off for Schottky and Frenkel pairs, nearly all in halides, and a like calculation of neutral oxygen vacancies was 0.8 eV off."}}, "run_times": {"this_property": ["Our DFT code, r²SCAN single point (36 atoms, 20 k-points): 26 s on 4 vCPUs (Intel Xeon Platinum 8259CL).", "Our DFT code, HSE06 single point with band energies (36 atoms, 24 k-points, bands at 1 k-point): 2.7 min on 32 vCPUs (Intel Xeon).", "Our DFT code, r²SCAN single point with band energies (36 atoms, 48 k-points, bands at 4 k-points): 22 s on 4 vCPUs (AMD EPYC 9R45).", "Our DFT code, r²SCAN DFPT Γ-point phonons, permittivity and Born charges with their ground state (36 atoms, 28 k-points, further k-points of its own for the field's response): 89 s on 16 vCPUs (AMD EPYC).", "pydefect, finite-size charge corrections, 19 runs: 2 to 7 s each on 4 vCPUs, summing to 56 s.", "Its runs, timed or not, include those on the perfect crystal, and any on an element, but not those behind its hull of competing phases."]}}